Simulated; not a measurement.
{"formula": "Sr2HfSnO6", "space_group": "Fm-3m", "property": "elastic stiffness", "method": {"name": "r²SCAN, from the stresses under strains of about 1% with the atoms relaxed, at 0 K", "program": "dft", "known_error": "In our tests of r²SCAN on semiconductors and insulators without moments, the bulk modulus was typically 6% from the measured one (167 crystals), and the shear modulus 4%, mostly too high (57)."}, "notes": ["The constants are the independent ones, in Voigt's notation.", "The first three moduli are a polycrystal's, as Hill's means of Reuss's and Voigt's bounds, and they give the sound speeds and the Debye temperature. The hydrostatic bulk modulus is a single crystal's, in the limit of zero pressure. The minimum conductivity is Cahill's estimate of what vibrations alone would carry in the same solid fully disordered, at high temperature, and isn't the crystal's.", "An elastically stable crystal can still have unstable vibrations.", "The values leave out spin–orbit coupling.", "The remaining notes are on the crystal's structure and ground state.", "The gap in r²SCAN is typically 20 to 30% too narrow, by our tests."], "values": {"bulk_modulus_GPa": 172, "shear_modulus_GPa": 102, "young_modulus_GPa": 255, "poisson_ratio": 0.25, "elastically_stable": true, "elastic_constants_GPa": {"C11": 338, "C12": 88.7, "C44": 89.2}, "density_g_per_cm3": 6.91, "hydrostatic_bulk_modulus_GPa": 172, "bulk_modulus_bounds_GPa": [172, 172], "shear_modulus_bounds_GPa": [101, 103], "universal_anisotropy_index": 0.13, "bulk_over_shear_modulus": 1.68, "young_moduli_along_x_y_z_GPa": [301, 301, 301], "linear_compressibilities_along_x_y_z_per_TPa": [1.94, 1.94, 1.94], "longitudinal_sound_speed_km_per_s": 6.67, "transverse_sound_speed_km_per_s": 3.84, "mean_sound_speed_km_per_s": 4.27, "debye_temperature_K": 531, "minimum_lattice_thermal_conductivity_W_per_m_K": 1.4}, "structure": {"cell": {"a": 8.175}, "sites": [["Sr", "8c", 0.25, 0.25, 0.25], ["Hf", "4a", 0, 0, 0], ["Sn", "4b", 0.5, 0.5, 0.5], ["O", "24e", 0.251, 0, 0]], "relaxed_in": "r²SCAN", "starting_structure": "a calculated one from the Alexandria database"}, "ground_state": {"method": "r²SCAN", "program": "dft", "energy_above_hull_meV_per_atom": 29, "magnetic_order": "none"}, "notes_on_the_results": {"notes": ["The remaining notes are on the crystal's structure and ground state.", "The crystal lies 29 meV per atom above another structure of this formula, one from Alexandria in space group P2_1/c."]}, "run_times": {"this_property": ["r²SCAN relaxation in a fixed cell for the elastic constants, 2 runs (10 atoms, 5×5×5 k-mesh, 4 steps): 15 to 19 s each on 4 vCPUs (AMD EPYC)."]}}